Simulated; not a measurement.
{"series": "Knocking Si, kicked with any ligands of its own, off Si(110), with one H on each top Si atom, along the normal, after a modification (H replaced by F)", "what_changes": "the coverage, and with it the site", "about": "These values are gathered from the members' own records, and the series may have further members that aren't given here. A pair of members is compared in the methods that have both. The methods disagree on it if two put it in opposite orders, each by more than any stated margin, and it's otherwise too close to tell if one is within that margin. Signs are counted likewise. A percentage is null where the mean size is within the margin. Agreement between methods doesn't show that they're right.", "quantities": [{"quantity": "the least kick that takes it off, in eV", "methods_and_checks": ["Molecular dynamics in r²SCAN in VASP, on few k-points, with each threshold found to within 3%. Where surfaces are compared, each has one site, chosen for its few bonds to the host, and beside a foreign atom if any is. It needn't be the easiest site. A group's atoms all get the same velocity, and the threshold for a recoil of just one of them could be quite different. A sample was searched again in other functionals. Three thresholds in r²SCAN were checked against electron-beam damage. A threshold's largest part is the energy to free an atom, which was checked by 24 elements' cohesive energies, without zero-point or spin–orbit terms. In r²SCAN those are a mean of 0.36 eV (6%) off, and the differences between elements 0.51 eV (25%), of which 94% have the right sign. The three thresholds meet the marks that were set beforehand, but those differences miss theirs, of 20%, so a comparison between elemental solids is rough."], "members": [{"member": "none: SiH from atom 48, with 3 bonds to Si", "r²SCAN": 10.3}, {"member": "1 in the cell, or 0.8 per nm²: SiF from atom 66, with 3 bonds to Si", "note": "After a weaker kick it comes back while moving fast sideways, and might then bounce off.", "r²SCAN": 9.67}, {"member": "3 in the cell, or 2.4 per nm²: SiF from atom 65, with 3 bonds to Si", "note": "After a weaker kick it comes back while moving fast sideways, and might then bounce off.", "r²SCAN": 9.6}, {"member": "6 in the cell, or 4.8 per nm²: SiF from atom 45, with 3 bonds to Si", "note": "After a weaker kick it comes back while moving fast sideways, and might then bounce off.", "r²SCAN": 9.25}, {"member": "9 in the cell, or 7.2 per nm²: SiF from atom 60, with 3 bonds to Si", "note": "After a weaker kick it comes back while moving fast sideways, and might then bounce off.", "r²SCAN": 8.64}, {"member": "12 in the cell, or 9.6 per nm²: SiF from atom 60, with 3 bonds to Si", "r²SCAN": 8.48}]}, {"quantity": "the frozen removal energy, in eV", "methods_and_checks": ["In VASP, on few k-points. The energy to take the kicked atoms far away with every atom frozen, theirs and the slab's, as single points on the r²SCAN structure. The slab and the free atoms are each neutral, and each the lowest that a few starting spins led to. The other methods start from r²SCAN's electronic states, and only rVV10 has long-range dispersion. Nothing relaxes, so it's more than a desorption energy. It can't be measured."], "members": [{"member": "none: SiH from atom 48, with 3 bonds to Si", "r²SCAN": 7.3, "r²SCAN+rVV10": 7.47, "PBEsol": 7.33, "RPBE": 6.56, "HSE06": 7.37}, {"member": "1 in the cell, or 0.8 per nm²: SiF from atom 66, with 3 bonds to Si", "r²SCAN": 6.62, "r²SCAN+rVV10": 6.81, "PBEsol": 6.57, "RPBE": 5.82, "HSE06": 6.66}, {"member": "3 in the cell, or 2.4 per nm²: SiF from atom 65, with 3 bonds to Si", "r²SCAN": 6.61, "r²SCAN+rVV10": 6.79, "PBEsol": 6.55, "RPBE": 5.8, "HSE06": 6.64}, {"member": "6 in the cell, or 4.8 per nm²: SiF from atom 45, with 3 bonds to Si", "r²SCAN": 6.57, "r²SCAN+rVV10": 6.76, "PBEsol": 6.51, "RPBE": 5.76, "HSE06": 6.61}, {"member": "9 in the cell, or 7.2 per nm²: SiF from atom 60, with 3 bonds to Si", "r²SCAN": 6.47, "r²SCAN+rVV10": 6.67, "PBEsol": 6.39, "RPBE": 5.64, "HSE06": 6.48}, {"member": "12 in the cell, or 9.6 per nm²: SiF from atom 60, with 3 bonds to Si", "r²SCAN": 6.35, "r²SCAN+rVV10": 6.55, "PBEsol": 6.22, "RPBE": 5.46, "HSE06": 6.35}], "agreement": {"margin": 0.1, "all methods": {"on_each_member's_sign": {"agree": 6, "disagree": 0}, "on_each_pair's_order": {"agree": 11, "disagree": 0, "too_close_to_tell": 4}}, "r²SCAN+rVV10 against r²SCAN": {"on_each_member's_sign": {"agree": 6, "disagree": 0}, "on_each_pair's_order": {"agree": 11, "disagree": 0, "too_close_to_tell": 4}, "mean_difference": 0.188, "mean_absolute_difference_as_percent_of_the_mean_size": 2.8, "mean_absolute_difference_in_changes_between_members_as_percent_of_their_mean_size": 4.0}, "PBEsol against r²SCAN": {"on_each_member's_sign": {"agree": 6, "disagree": 0}, "on_each_pair's_order": {"agree": 11, "disagree": 0, "too_close_to_tell": 4}, "mean_difference": -0.0583, "mean_absolute_difference_as_percent_of_the_mean_size": 1.0, "mean_absolute_difference_in_changes_between_members_as_percent_of_their_mean_size": 17.0}, "RPBE against r²SCAN": {"on_each_member's_sign": {"agree": 6, "disagree": 0}, "on_each_pair's_order": {"agree": 11, "disagree": 0, "too_close_to_tell": 4}, "mean_difference": -0.813, "mean_absolute_difference_as_percent_of_the_mean_size": 12.2, "mean_absolute_difference_in_changes_between_members_as_percent_of_their_mean_size": 16.0}, "HSE06 against r²SCAN": {"on_each_member's_sign": {"agree": 6, "disagree": 0}, "on_each_pair's_order": {"agree": 11, "disagree": 0, "too_close_to_tell": 4}, "mean_difference": 0.0317, "mean_absolute_difference_as_percent_of_the_mean_size": 0.5, "mean_absolute_difference_in_changes_between_members_as_percent_of_their_mean_size": 8.6}}}]}